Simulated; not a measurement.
{"formula": "NiB2S4O16", "space_group": "C2/c", "property": "lattice thermal conductivity", "of": {"temperature_K": 300}, "method": {"name": "the phonons' Boltzmann equation by relaxation times, with three-phonon and isotope scattering but none by spins, and wave-like tunnelling between branches, on forces from r²SCAN+U", "program": "The DFT code and phono3py 4.13, with our own scripts for the force constants", "known_error": "In our tests near 300 K, some in PBEsol, crystals that were too anharmonic for this method or had imaginary modes came out at 0.3 to 4 times the measured value."}, "notes": ["The crystal is taken as perfectly ordered, and any mixing of its elements on one kind of site, as in a solid solution, would usually lower the conductivity, and greatly if their masses differ widely.", "The forces are those of the ferromagnetic state that was calculated, at 0 K. Heat that the spins carry is left out, and so is their scattering of phonons. That scattering would lower the lattice's part, above all where the spins are disordered. In our test at 300 K, MnF₂, MnO and MnTe, and NiO and Fe₂O₃ with a U, came out at 0.7 to 1.4 times their measured conductivities, but Cr₂O₃ at 3.4 times.", "An element's sites are numbered in the order in which the structure lists them.", "Wavevectors q are in the reciprocal axes of the conventional cell.", "The remaining notes are on the crystal's structure and ground state.", "In our tests on oxides of divalent Mn or Ni, the gap in r²SCAN with a U was mostly too narrow, by up to 1.8 eV.", "r²SCAN+U can choose the wrong magnetic order, or give one to a crystal that really has none."], "caution": "Some of these results are doubtful; see the notes after them.", "structure": {"cell": {"a": 17.352, "b": 5.306, "c": 14.43, "beta": 125.8}, "sites": [["Ni", "4e", 0, 0.0917, 0.25], ["B", "8f", 0.2317, 0.2249, 0.1249], ["S", "8f", 0.1308, 0.0733, 0.6685], ["S", "8f", 0.1339, 0.4149, 0.9066], ["O", "8f", 0.0753, 0.289, 0.6092], ["O", "8f", 0.0767, 0.3628, 0.3737], ["O", "8f", 0.0852, 0.1767, 0.8709], ["O", "8f", 0.0938, 0.1043, 0.21], ["O", "8f", 0.15, 0.072, 0.0923], ["O", "8f", 0.1956, 0.447, 0.8641], ["O", "8f", 0.2036, 0.4196, 0.0366], ["O", "8f", 0.2333, 0.1431, 0.7693]], "relaxed_in": "r²SCAN+U (U = 2.4 eV on Ni)", "starting_structure": "a calculated one from the Open Quantum Materials Database"}, "values": {"conductivity_W_per_m_K": null}, "ground_state": {"method": "r²SCAN+U", "program": "dft", "energy_above_hull_meV_per_atom": 0, "magnetic_order": "ferromagnetic", "kind_of_order_is_decided_in_this_method": false}, "notes_on_the_results": {"notes": ["The conductivity isn't settled, since the fitted force constants give imaginary phonons, among them one of 13i cm⁻¹ at q = (1/6, 0, −1/4) (in the Brillouin zone of C2/c), with 72% of its kinetic energy on O (27% on O2 and 20% on O3) and 18% on S (12% on S2), so the crystal may be unstable at 0 K in this method, though the error from the fit or the k-points can be as large in a soft mode.", "With the imaginary modes simply left out, phono3py gives 1.2 W/(m K) at 300 K, as a mean over directions, with principal values from 0.93 to 1.5. That is by relaxation times and tunnelling, and without four-phonon scattering. It may be far off, and counts as no value. In our test in DFT, five real crystals with modes of up to 110i cm⁻¹ came out at 0.3 to 1.9 times their measured conductivities.", "In its harmonic spectrum, by frozen waves, a mode at Γ or on the zone's boundary is too soft, beside the calculation's noise, to be sure of its frequency or that it's real.", "The remaining notes are on the crystal's structure and ground state.", "The magnetic order is undecided, since the lowest states are too close to rank with confidence.", "The gap depends on the order: in r²SCAN+U and on the same k-points, another state, with opposed spins and no net moment, has a gap that is 0.12 eV wider."]}, "run_times": {"this_property": ["Drawing of randomly displaced supercells: 10 s on 4 vCPUs (AMD EPYC).", "r²SCAN+U single point, 74 runs (spin-polarised): from 14 s (184 atoms, 1 k-point) to 3.5 min (138 atoms, 2×2×2 k-mesh) on 16 vCPUs, summing to 84 min.", "PBEsol+U single point, 2 runs (46 atoms, spin-polarised): 7 s (20 k-points) and 44 s (108 k-points) on 16 vCPUs.", "PBEsol+U relaxation (46 atoms, 20 k-points, spin-polarised, 8 steps): 59 s on 16 vCPUs (Intel Xeon).", "PBEsol+U single point with band energies, 3 runs (46 atoms, 108 k-points, spin-polarised): from 36 s (bands at 30 k-points) to 1.8 min (bands at 62 k-points) on 16 vCPUs, summing to 3.0 min.", "PBEsol+U DFPT permittivity and Born charges with their ground state (46 atoms, 20 k-points, further k-points of its own for the field's response, spin-polarised): 5.6 min on 16 vCPUs (AMD EPYC).", "phono3py, harmonic phonons, after a fit of force constants to given forces (46 atoms, 90 q-points): 17 min on 16 vCPUs (AMD EPYC).", "phono3py, phonon Boltzmann transport by relaxation times with three-phonon scattering, after a fit of force constants to given forces (46 atoms, 90 q-points): 21 min on 16 vCPUs (AMD EPYC).", "Together these used 35 vCPU-hours."]}}